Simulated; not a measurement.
{"formula": "Pb5Ga2Cl12", "space_group": "C2/m", "property": "Bader charges", "method": {"name": "r²SCAN+rVV10, with Bader's analysis of the density", "program": "our DFT code", "known_error": "In our tests on over 100 crystals, our DFT code's and VASP's mean charges of an element differed by 0.01 e in the median, and by about 0.3 e at most, in perchlorates, where our DFT code's match a calculation with all the electrons."}, "notes": ["A Bader charge is not an oxidation state: in a salt it's usually smaller, and in an alloy it also counts how the atoms share the space.", "Our own script averages the atoms' charges, and gives any maximum of the density on a bond between two like atoms of a non-metal or metalloid to those atoms.", "The values leave out spin–orbit coupling.", "The remaining notes are on the crystal's structure and ground state.", "Without spin–orbit coupling, the gap in r²SCAN+rVV10 of a compound of Pb, Bi or Po can be far wider than the real one, as it is in PbTe and Bi₂Te₃.", "With spin–orbit coupling a gap in r²SCAN+rVV10 is usually too narrow, so it needn't be nearer the real one than the gap without."], "values": {"mean_charges_e": {"Pb": 1.36, "Ga": 0.71, "Cl": -0.69}, "mean_basin_volumes_Å3": {"Pb": 24.3, "Ga": 20.1, "Cl": 30.1}}, "structure": {"cell": {"a": 16.418, "b": 7.18, "c": 9.299, "beta": 104.49}, "sites": [["Pb", "2a", 0, 0, 0], ["Pb", "4i", 0.3174, 0, 0.1508], ["Pb", "4i", 0.3242, 0, 0.665], ["Ga", "4h", 0, 0.2742, 0.5], ["Cl", "4i", 0.0129, 0, 0.31], ["Cl", "4i", 0.4939, 0, 0.201], ["Cl", "8j", 0.1551, 0.2403, 0.0776], ["Cl", "8j", 0.1773, 0.2474, 0.6031]], "relaxed_in": "r²SCAN+rVV10", "starting_structure": "a calculated one from the Alexandria database"}, "ground_state": {"method": "r²SCAN+rVV10", "program": "our DFT code", "energy_above_hull_meV_per_atom": 111, "magnetic_order": "none"}, "run_times": {"this_property": ["Our DFT code, r²SCAN+rVV10 single point with Bader charges (19 atoms, 100 k-points): 29 s on 16 vCPUs (Intel Xeon)."]}}